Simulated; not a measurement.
{"formula": "BaPr2Sc2O7", "space_group": "P4_2/mnm", "property": "point defect", "of": {"defect": "K on Ba's site"}, "method": {"name": "r²SCAN supercell at one k-point, searched from several starting structures in PBEsol, corrected for its size, and set against HSE06's band edges", "program": "VASP 6.6.1, with our DFT code for the band edges and the permittivity, and pydefect 0.10.1 for the correction", "known_error": "Twenty-four acceptors' levels were 0.26 eV from measured ones on average, and mostly too deep; formation energies were 0.5 eV off for Schottky and Frenkel pairs, nearly all in halides, and a like calculation of neutral oxygen vacancies was 0.8 eV off."}, "notes": ["Charges from +1 to −1 were calculated, in a supercell of 192 atoms whose images lie 11.6 Å apart. There, at one mean-value k-point, away from Γ, VASP relaxed nine defect structures with PBEsol, and then, with r²SCAN, the best at each charge that the defect held. A relaxation stops, often at its first step in the second functional, once it is predicted to gain under 4 meV more in the first or 8 meV in the second, and that gain is counted. One that runs out of steps may have up to 50 meV left. The size correction (after Kumagai and Oba) uses a static permittivity of 21.", "Only the nearest neighbours are listed, so longer bonds may be left out.", "The remaining notes are on the crystal's structure and ground state.", "Pr is calculated as trivalent, with its 4f electrons held in the core, so their moment and levels are left out. Its PAW file is pslibrary's, regenerated with an added f projector that was set by agreement with VASP.", "Pr's filled 4f level can really lie above the anions' bands, and narrow the gap greatly.", "The gap in r²SCAN is usually too narrow, unless a real 4f level lies inside it."], "caution": "Some of these results are doubtful; see the notes after them.", "values": {"stable_charges": null, "transition_levels": null, "formation_energy_with_fermi_level_at_valence_band_top_eV": null, "formation_energy_with_fermi_level_in_mid_gap_eV": null}, "structure": {"cell": {"a": 5.812, "c": 20.51}, "sites": [["Ba", "4f", 0.2408, 0.2408, 0], ["Pr", "8j", 0.2278, 0.2278, 0.1836], ["Sc", "8j", 0.2436, 0.2436, 0.3996], ["O", "4e", 0, 0, 0.0939], ["O", "4e", 0, 0, 0.3736], ["O", "4g", 0.283, 0.717, 0], ["O", "8h", 0, 0.5, 0.1116], ["O", "8j", 0.3087, 0.3087, 0.2918]], "relaxed_in": "r²SCAN", "starting_structure": "a calculated one from the Materials Project"}, "ground_state": {"method": "r²SCAN", "program": "our DFT code", "energy_above_hull_meV_per_atom": 0, "magnetic_order_without_4f_moments": "none"}, "notes_on_the_results": {"notes": ["The band edges are HSE06's, by our DFT code, 5.2 eV apart. Aligned by the mean electrostatic potential, HSE06's valence-band top lies 0.71 eV below r²SCAN's, and its conduction-band bottom 0.33 eV above r²SCAN's, whose gap is 4.13 eV with the supercell's settings. The 4f electrons of Pr are held in the core, so any band edge, level or trapping that they would bring is left out. Unless it is said below, a deep level stays put while those edges move, so its depth changes by that edge's shift.", "The defect's levels aren't settled, since at a charge of 0 a run didn't finish or didn't settle.", "The study goes on without counting those runs of the defect, so none of the numbers below is settled. As the Fermi level rises through the gap, the defect's charge goes from 0 to −1. (0/−1) lies 0.79 eV above the valence-band top and 4.39 eV below the conduction-band bottom: its hole traps itself on a single O (one with 3 Ba, 1 K and 2 Sc neighbours). That comes from the closed shell's own orbital, counted from the band edge, which avoids the self-interaction that spreads such a carrier. This level moves with that edge, so HSE06's shift is no part of its depth. A missing state could only deepen the acceptor level.", "At a charge of −1, it has 12 O at 2.85 to 3.38 Å, where Ba had 12 O at 2.76 to 3.36 Å. At a charge of 0 the defect has the trapped hole. 75% of its orbital is on one O. The O's 2 bonds to Sc, of 2.06 Å, lengthen by 0.18 Å, its 3 bonds to Ba, of 2.76 to 3.03 Å, change by between −0.02 and +0.12 Å, and its bond to K, of 2.86 Å, shortens by 0.02 Å.", "Formation energy, not settled: −0.67 eV with the Fermi level in mid-gap (1.13 eV at the valence-band top and −3.26 eV at the conduction-band bottom), under the conditions of growth that favour the defect most, with chemical potentials, counted from the elements at 0 K, of −1.66 eV for K and −4.88 eV for Ba, in equilibrium with O₂ gas at 1000 K and 1 bar, solid PrScO₃ from the Materials Project, solid KPrO₂ from the Materials Project and solid KScO₂ from the Materials Project. Where the energy is below zero, the defect would form until it had moved the Fermi level. The competing phases have Pr only as trivalent, so a real phase with another valence could raise the defect's least cost.", "At a charge of 0 the defect can capture an electron from the conduction-band bottom, which frees 4.39 eV. Its luminescence isn't settled, since its levels aren't, so these numbers are only for information. The atoms then move, by 2.6 amu^½ Å in mass-weighted distance, and give 1.06 eV to phonons, so the emission peaks at 3.33 eV. Of that relaxation, 0.21 eV is the correction for the cell's size, mostly for the ions' polarisation beyond it. The motion and its forces are only those within the cell. By the forces that set off that motion, the phonons' mean energy is 52 meV, and so the Huang–Rhys factor is 20. That makes the band 0.55 eV wide at half its height in the cold, and 0.63 eV at 300 K. The two states' parabolas cross 2.6 eV up, which is the classical barrier to capture without light. Any error in HSE06's gap passes into these energies.", "At a charge of 0 at least one starting structure didn't settle, or rearranged the whole cell, and is left out. A real Pr ion may take a hole itself, and turn tetravalent, so a state or level that has holes on other atoms may not be real."]}, "run_times": {"this_property": ["Our DFT code, r²SCAN single point (48 atoms, 16 k-points): 26 s on 4 vCPUs (AMD EPYC).", "Our DFT code, HSE06 single point with band energies (48 atoms, 16 k-points, bands at 1 k-point): 3.0 min on 32 vCPUs (Intel Xeon).", "Our DFT code, r²SCAN single point with band energies (48 atoms, 36 k-points, bands at 4 k-points): 16 s on 16 vCPUs (AMD EPYC).", "Our DFT code, r²SCAN DFPT Γ-point phonons, permittivity and Born charges with their ground state (48 atoms, 16 k-points, 16-point k-mesh for the field's response in a reduced basis): 40 min on 16 vCPUs (AMD EPYC).", "pydefect, finite-size charge corrections, 17 runs: 2 to 12 s each on 4 vCPUs, summing to 82 s.", "Its runs, timed or not, include those on the perfect crystal, and any on an element, but not those behind its hull of competing phases."]}}